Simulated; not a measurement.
{"formula": "CaGaSbO5", "space_group": "C2/c", "property": "orbital make-up of the electronic states", "method": {"name": "r²SCAN, with Löwdin's projections of the states", "program": "our DFT code", "known_error": "In our tests on 61 crystals, our DFT code and VASP agreed within 0.05 eV on a centre and 1 point on a share nine times in ten, but another choice of orbitals often changes a share by 10 to 60% of itself, and typically moves a centre by 0.1 eV, or by 0.3 for an early metal's d and 0.7 for a metal's p."}, "notes": ["Our DFT code projects the states on free atoms' orbitals, made orthogonal by Löwdin's method, and our own script averages over energy, so counts and shares are approximate.", "A shell's centre is the mean energy of the middle 80% of its filled states, over all its element's atoms, and its marks are the means around their 10% and 90% points. Its count includes its share of the bonds, so a formally empty shell has one too.", "What a shell has below the lowest energy that is counted, as in the 2s bands of N, O and F, is left out, so its count can be short.", "Energies are from the valence-band top, and states are counted down to −12 eV, or −17 for Ga 4s and Sb 5s. A shell may have gaps between its marks, so its centre is a mean and needn't be a level. Weight in a distant band can pull a mark far out, and the centre too.", "The shares of the highest filled and the lowest empty state are means over any states that are degenerate with them. Those within 0.3 eV can differ, since a flatter band nearby can outweigh that state.", "The empty d shell of Ca is projected on for the shares, and not for the counts.", "The d shell of Ca is wide enough to take in part of the neighbours' states, so its weight in the filled states can be too high.", "These states are calculated without spin–orbit coupling, which would split Sb 5p.", "The remaining notes are on the crystal's structure and ground state.", "The gap in r²SCAN is typically 20 to 30% too narrow, by our tests."], "caution": "Some of these results are doubtful; see the notes after them.", "structure": {"cell": {"a": 6.73, "b": 9.093, "c": 7.323, "beta": 114.33}, "sites": [["Ca", "4e", 0, 0.333, 0.25], ["Ga", "4e", 0, 0.6858, 0.25], ["Sb", "4a", 0, 0, 0], ["O", "4e", 0, 0.0781, 0.25], ["O", "8f", 0.1069, 0.2011, 0.6037], ["O", "8f", 0.1917, 0.4472, 0.9219]], "relaxed_in": "r²SCAN", "starting_structure": "a calculated one from the Alexandria database"}, "values": {"filled_shells": {"Ga 4s": {"electrons_per_atom": 0.5, "centre_eV": -5.47, "lower_mark_eV": -7.9, "upper_mark_eV": -3.3}, "Ga 4p": {"electrons_per_atom": 0.8, "centre_eV": -3.22, "lower_mark_eV": -5.1, "upper_mark_eV": -1.6}, "Sb 5s": {"electrons_per_atom": 0.7, "centre_eV": -7.86, "lower_mark_eV": -9.3, "upper_mark_eV": -5.2}, "Sb 5p": {"electrons_per_atom": 1.1, "centre_eV": -4.45, "lower_mark_eV": -6.2, "upper_mark_eV": -2.6}, "O 2p": {"electrons_per_atom": 5.1, "centre_eV": -2.05, "lower_mark_eV": -5.2, "upper_mark_eV": -0.6}}, "shares_within_0.3_eV_of_the_valence_band_top_percent": {"O 2p": 97, "Ca 3d": 1, "Ga 4p": 1, "the rest": 2}, "shares_within_0.3_eV_of_the_conduction_band_bottom_percent": {"Sb 5s": 23, "O 2p": 20, "Ga 4s": 12, "Ga 4p": 1, "Ca 3d": 1, "the rest": 43}, "shares_of_the_highest_filled_state_percent": {"O 2p": 98, "the rest": 1}, "shares_of_the_lowest_empty_state_percent": {"Sb 5s": 23, "O 2p": 17, "Ga 4s": 12, "Ca 3d": 1, "the rest": 47}}, "ground_state": {"method": "r²SCAN", "program": "our DFT code", "energy_above_hull_meV_per_atom": 0, "magnetic_order": "none"}, "notes_on_the_results": {"notes": ["The rest of the states lies in shells that aren't named, such as most elements' outer s, or in no orbital, as between the atoms. At the conduction-band bottom it is so large that the named shells are a poor description. Most metals' empty p shells aren't projected on, so their neighbours' counts and shares take in part of that weight."]}, "run_times": {"this_property": ["Our DFT code, r²SCAN single point with density of states, 2 runs (16 atoms, 100 k-points, 1,089-point k-mesh for the density of states): 30 to 36 s each on 16 vCPUs (AMD EPYC).", "Of these, the runs added for the analysis of the shells (methods run: r²SCAN) used 8.0 vCPU-minutes.", "Of these, the runs added for the analysis of the band edges (methods run: r²SCAN) used 9.6 vCPU-minutes.", "A calculation may also rest on runs that weren't added for it."]}}